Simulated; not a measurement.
{"material": "P-1 HfZrO₄(101) on Pm-3m NiAl(110)", "what": "A dielectric film's permittivity, and the inverse capacitance of its ideal interface, calculated in r²SCAN+rVV10", "check_against_measurements": "The interface capacitance from this method failed its check against measurements, so it is only an ideal, abrupt interface's and shouldn't be taken for a real device's. On six measured capacitors it did worse than guessing, being about 60 m²/F too low for two of amorphous Al₂O₃, for which sapphire stood in, and from 7 too low to 9 too high for the others. The permittivities were far better than guessing, but also missed the bars that were set beforehand: the static one through a few crystals with soft modes, and the electronic one narrowly.", "cell": {"method": "Both lattices are from r²SCAN+rVV10 in VASP, and the electrode is strained to fit the film. This is the pair's smallest fit, whose faces needn't be those that would grow. The learned potential PET-MAD, with D3's dispersion, relaxed 32 placings and chose the endings and how the two lie. r²SCAN+rVV10 in our DFT code then relaxed the stack to 0.01 eV/Å, within any symmetry that it nearly had, and with the electrode's last 3 Å held where that potential left it. The DFT runs have no spin. It wasn't searched for unstable modes, and nothing tests whether the two would react.", "film": {"bulk_lattice_lengths_A": [5.118, 5.194, 5.295], "atoms": 72, "thickness_between_outer_atoms_A": 23.6, "plane_at_the_interface_before_relaxing": "1 O"}, "electrode": {"bulk_lattice_lengths_A": [2.857, 2.857, 2.857], "atoms": 30, "thickness_between_outer_atoms_A": 8.6, "plane_at_the_interface_before_relaxing": "3 Ni and 3 Al", "strain_in_the_plane": "+4.9% and −3.7%"}, "shortest_distance_across": "1.81 Å, from the electrode's Al to the film's O"}, "warnings": ["The film is one ordered cell that stands in for an alloy, and its face is named on that cell's axes."], "definitions": "The permittivity is along the film's normal. For a film of thickness t, 1/C per area is t/(ε ε₀) plus this one interface's inverse capacitance, and a capacitor's other interface adds its own. t counts from where the film would begin if all its atoms had the density of its middle, and each Å by which that plane is moved into the film adds 11.29/ε m²/F. A negative value only means that the film acts thinner than t. The added oxide thickness is the same quantity in Å of SiO₂. The electrode's imperfect screening is included. A small part of that, the Fermi level's rise within its bands, was worked out from its levels outside the program. Here t counts from 1.12 Å above the electrode's highest atom. Our DFT code's own output counts t from the input's dielectric_boundary, midway between the two sides, and lacks that small part, so it prints another value.", "with_relaxed_ions": {"method": "r²SCAN+rVV10, on 5×4 k-points with 0.15 eV of Gaussian smearing. A charged sheet over the film draws in 3×10¹² electrons per cm², and the values come from a straight line through the potential's change in the film. The ions relax in its field, at 0 K, with the film free along its normal and in shear but clamped in its plane. Constant forces cancel those that the first relaxation left.", "program": "Our DFT code (PAW, 500 eV)", "known_error": "The permittivity was a median of 4% from measurements at room temperature, on 39 crystals, but four of the five measured above 30 came out 18 to 110% too high. The inverse capacitance failed its check, and in trials on about 40 stacks a thicker film, a tighter relaxation or an electrode's finer k-mesh moved it by up to 0.8 m²/F, but for one that then fell into another structure.", "errors_from_the_lines_bend_and_any_leak_alone": {"permittivity": 0.05, "inverse_capacitance_m2_per_F": 0.02}, "static_permittivity": 17.3, "inverse_interface_capacitance_m2_per_F": 0.6, "added_oxide_thickness_A": 0.2}, "with_frozen_ions": {"method": "r²SCAN+rVV10, on 5×4 k-points with 0.15 eV of Gaussian smearing. A charged sheet over the film draws in 3×10¹² electrons per cm², and the values come from a straight line through the potential's change in the film. The ions are frozen.", "program": "Our DFT code (PAW, 500 eV)", "known_error": "The permittivity was 5% too high on average, against 36 measured crystals. This inverse capacitance wasn't compared with measurements. A k-mesh twice as fine moved it by up to 0.3 m²/F on ten electrodes. VASP repeated it within 0.5 on five of the six stacks that had a value in both codes.", "errors_from_the_lines_bend_and_any_leak_alone": {"permittivity": 0.005, "inverse_capacitance_m2_per_F": 0.03}, "electronic_permittivity": 4.57, "inverse_interface_capacitance_m2_per_F": 0.4, "added_oxide_thickness_A": 0.1}, "bulk_crystal": {"method": "The dielectric response of the film's bulk crystal in r²SCAN+rVV10, along the film's normal, at 0 K and in a fixed cell", "program": "our DFT code", "known_error": "Against measurements, the electronic value was 5% too high on average (41 crystals). The static one was a median of 5% off (43), but up to 60% too high where a mode is soft, and over three times too high in rutile.", "pressure_at_this_lattice_GPa": -0.1, "static_permittivity": 17.3, "electronic_permittivity": 4.57}, "structure": {"about": "As relaxed above. The first 72 atoms are the film's.", "cell_in_the_plane_A": [[5.194, 0.0], [0.001, 6.738]], "symbols": "O Zr O O Zr O O Hf O O Hf O O Zr O O Zr O O Hf O O Hf O O Zr O O Zr O O Hf O O Hf O O Zr O O Zr O O Hf O O Hf O O Zr O O Zr O O Hf O O Hf O O Zr O O Zr O O Hf O O Hf O Ni Al Ni Al Ni Al Ni Al Ni Al Ni Al Ni Al Ni Al Ni Al Ni Al Ni Al Ni Al Ni Al Ni Al Ni Al", "positions_A": "5.19 4.35 39.48; 5.15 2.57 38.49; 4.09 0.60 38.58; 1.35 0.97 38.35; 0.20 5.85 38.16; 0.75 3.74 37.12; 3.39 2.83 37.54; 2.86 0.82 36.89; 3.93 5.58 36.69; 1.48 6.01 36.41; 2.51 4.06 36.16; 2.02 2.07 35.48; 4.57 1.04 35.61; 5.10 5.84 34.81; 4.05 3.86 34.67; 1.37 4.32 34.36; 0.34 2.32 34.32; 0.90 0.37 33.58; 3.50 6.05 33.54; 2.92 4.07 32.83; 3.97 2.09 32.72; 1.48 2.56 32.44; 2.51 0.60 32.31; 1.92 5.38 31.63; 4.50 4.29 31.56; 5.10 2.33 30.87; 4.04 0.36 30.74; 1.38 0.83 30.47; 0.34 5.59 30.34; 0.94 3.63 29.66; 3.53 2.55 29.56; 2.92 0.59 28.90; 3.96 5.34 28.76; 1.47 5.82 28.49; 2.50 3.84 28.35; 1.89 1.88 27.70; 4.47 0.79 27.59; 5.09 5.58 26.91; 4.03 3.60 26.77; 1.37 4.07 26.52; 0.33 2.09 26.39; 0.94 0.14 25.71; 3.53 5.79 25.59; 2.91 3.83 24.94; 3.95 1.84 24.80; 1.46 2.33 24.53; 2.49 0.34 24.39; 1.86 5.13 23.75; 4.45 4.03 23.62; 5.08 2.08 22.95; 4.02 0.10 22.81; 1.36 0.57 22.56; 0.31 5.33 22.42; 0.94 3.38 21.77; 3.54 2.28 21.61; 2.89 0.33 20.97; 3.94 5.09 20.84; 1.45 5.56 20.57; 2.48 3.57 20.44; 1.82 1.64 19.81; 4.41 0.51 19.62; 5.08 5.32 18.99; 4.05 3.38 18.88; 1.40 3.80 18.55; 0.27 1.82 18.40; 1.00 6.64 17.83; 3.69 5.46 17.49; 2.87 3.51 17.06; 3.79 1.60 17.07; 1.32 2.13 16.51; 2.48 0.12 16.51; 1.95 4.85 15.83; 0.18 4.46 6.13; 2.77 4.46 6.00; 1.90 3.33 8.11; 1.04 5.58 8.06; 0.12 4.47 10.10; 2.70 4.45 10.14; 1.74 3.32 12.30; 0.95 5.59 12.14; -0.06 4.38 14.04; 2.66 4.55 14.20; 1.91 6.70 6.13; 4.50 6.70 6.00; 3.64 5.58 8.11; 2.77 1.09 8.06; 1.86 6.71 10.10; 4.47 6.72 10.11; 3.52 5.62 12.10; 2.79 1.18 12.02; 1.93 0.20 13.91; 4.51 6.75 14.05; 3.64 2.21 6.13; 1.04 2.21 6.00; 0.17 1.09 8.11; 4.50 3.33 8.06; 3.66 2.24 10.03; 1.04 2.24 10.10; 0.17 1.17 12.09; 4.38 3.37 12.10; 3.57 2.27 14.10; 0.89 2.21 14.64"}, "run_times": ["structure search with the learned potential PET-MAD and D3 (102 atoms): 291 s on 16 vCPUs (AMD EPYC).", "r²SCAN+rVV10 relaxation of the stack in our DFT code (102 atoms): 517 s on 16 vCPUs (AMD EPYC).", "r²SCAN+rVV10 gating of the stack with frozen ions in our DFT code (102 atoms): 573 s on 16 vCPUs (AMD EPYC).", "r²SCAN+rVV10 gating of the stack with relaxed ions in our DFT code (102 atoms): 2,153 s on 32 vCPUs (AMD EPYC).", "r²SCAN+rVV10 dielectric response of the bulk crystal in our DFT code (12 atoms): 99 s on 16 vCPUs (AMD EPYC)."]}